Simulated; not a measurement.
{"formula": "La4Ru3", "space_group": "C2/m", "property": "plasma frequency and Fermi velocity", "method": {"name": "r²SCAN", "program": "The DFT code and BoltzTraP2 26.3.1", "known_error": "In our tests on 28 metals, its plasma frequencies missed the measured ones by 13% in the median and were mostly too high, most of all in the magnets Fe and FeSn, at 1.7 and 2.6 times the measured."}, "notes": ["BoltzTraP2 interpolated the bands from 3682 irreducible k-points. The sums over the Fermi surface are at 300 K, without spin–orbit coupling. The plasma frequency is Drude's, unscreened. All electrons are taken to have one mean free path λ, which isn't calculated. Correlations that make electrons heavier are left out."], "structure": {"cell": {"a": 8.246, "b": 15.601, "c": 6.21, "beta": 120.02}, "sites": [["La", "4g", 0, 0.1758, 0], ["La", "4i", 0.3053, 0, 0.1831], ["La", "8j", 0.2375, 0.3611, 0.3339], ["Ru", "4i", 0.0074, 0, 0.2653], ["Ru", "8j", 0.1169, 0.299, 0.7382]], "relaxed_in": "r²SCAN", "starting_structure": "a calculated one, made by putting other elements into a structure from the Materials Project or the Crystallography Open Database and relaxing it with the learned potential PET-OMat"}, "values": {"plasma_frequency_eV": 2.0, "rms_fermi_velocity_1e5_m_per_s": 2.66, "resistivity_times_mean_free_path_1e-16_ohm_m2": 35.7, "lowest_plasma_frequency_eV": 1.35, "highest_plasma_frequency_eV": 2.32, "resistivity_times_mean_free_path_along_best_axis_1e-16_ohm_m2": 26.7, "resistivity_times_mean_free_path_along_worst_axis_1e-16_ohm_m2": 72.0}, "ground_state": {"method": "r²SCAN", "program": "dft", "energy_above_hull_meV_per_atom": 40, "magnetic_order": "none"}, "notes_on_the_results": {"notes": ["The plasma frequency is 2.32 eV at 17° from a, 2.18 at 17° from the normal to the ab plane and 1.35 along b, with a root mean square of 2.00. On their own k-mesh, these sums have 0.53 states per eV and atom at the Fermi level.", "The resistivity times λ is 26.7 × 10⁻¹⁶ Ω m² at 10° from a, 30.5 at 10° from the normal to the ab plane and 72.0 along b, with a harmonic mean of 35.7."]}, "run_times": {"this_property": ["r²SCAN single point with band energies, 13 runs (14 atoms, 144 k-points): from 20 s (bands at 78 k-points) to 90 s (bands at 921 k-points) on 16 vCPUs (AMD EPYC), summing to 12 min.", "BoltzTraP2, band interpolation and Boltzmann transport, 4 runs (14 atoms, 8 bands): from 4 s (78 irreducible k-points) to 13 s (1,294 irreducible k-points) on 4 vCPUs (Intel Xeon), summing to 30 s.", "BoltzTraP2, band interpolation and Boltzmann transport (14 atoms, 8 bands, 3,682 irreducible k-points): 29 s on 32 vCPUs (AMD EPYC).", "Together these used 3.5 vCPU-hours."]}}